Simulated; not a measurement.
{"material": "amorphous SiO₂/largely crystalline HfO₂ with an oxide layer of 75% Sm and 25% Ga", "family": "dipole layers between amorphous silica and largely crystalline hafnia", "design": {"dopant": "Sm", "codopant": "Ga", "share": 25}, "added_cations_1e14_per_cm2": {"Ga": 1.81, "Sm": 5.44}, "method": "Learned potentials made this structure. NEP89 quenched the two films, and PET-MAD relaxed them, and then, with every mass set to 25 u, melted the middle of the stack at 5000 K, held it at 3200 K for 4.5 ps, cooled it to 1400 K in 9 ps and then to 100 K, and relaxed it. r²SCAN in our DFT code at 500 eV (PAW, Γ point, dipole correction) then relaxed it for up to 12 steps, towards 0.12 eV/Å. Atoms tagged 0 stayed where the potentials put them, and those tagged 2 moved as one body. The undoped stacks' and crystalline oxides' values were calculated beforehand in our DFT code, with the same PAW files. A threshold shift is the vacuum step of a blank, which is the same stack with a layer of HfO₂, less this stack's. The learned potential is poor for open 4f shells, so it melted Y in place of Sm, and only the DFT relaxation tells the two apart. There Sm is trivalent, with its 4f electrons held in the core, so their levels are left out of the gap.", "check_against_measurements": "This method missed its check: for six elements, differences between mean shifts were 0.32 V off, where 0.25 was allowed and predicting no change gives 0.44. That supports a large change's direction, and not its size. The other quantities are unchecked. No measured shift was compared for Ga. No measured shift was compared for Sm.", "limits": "There is no silicon channel, gate metal or fixed charge, and the layer was put at the interface by hand. The potentials have no explicit long-range electrostatics. PET-MAD's energies favour large dipoles more than r²SCAN's do, so it probably exaggerates differences between layers. The slab's free faces can set its gap. The melt's height is fixed by an assumed volume for each oxide, which the added thickness mostly repeats.", "note": "This is one small glass. Its step scatters from glass to glass by 0.6 to 1.2 V, depending on the layer, so only the mean of many is a prediction. A state's shares are as our DFT code divides it among the atoms, and another division would give other shares.", "caution": "Some of these results are doubtful; see the notes after them.", "zero_of_the_shifts": "The blank only adds HfO₂ to HfO₂, which should shift nothing, yet its vacuum step lies 0.26 ± 0.05 V from that of the stack with no layer, for an unknown cause. So the zero of these shifts is unsure by about that much, and those from the blank were mostly more negative than the measured ones.", "threshold_shift_of_all_cells_V": {"mean": -0.354, "standard_error": 0.072, "cells": 126, "mean_from_the_stack_with_no_layer": -0.102}, "r2SCAN": {"vacuum_step_hafnia_less_silica_eV": -1.296, "slab_gap_eV": 4.282, "highest_filled_state_shares": {"O": 0.94, "Si": 0.0, "Hf": 0.02, "Sm": 0.02, "Ga": 0.02}, "lowest_empty_state_shares": {"O": 0.56, "Si": 0.01, "Hf": 0.23, "Sm": 0.1, "Ga": 0.1}, "threshold_shift_V": -0.254, "largest_force_left_eV_per_angstrom": 0.091, "dopants": {"Ga": {"effective_coordination_number": 3.88, "oxygen_bond_angstrom": 1.848, "share_of_its_oxygens_on_Si": 0.25, "share_of_its_oxygens_on_Hf": 0.62}, "Sm": {"effective_coordination_number": 5.26, "oxygen_bond_angstrom": 2.302, "share_of_its_oxygens_on_Si": 0.32, "share_of_its_oxygens_on_Hf": 0.68}}, "Si_O_Si_bridges": 43, "oxygens_on_one_Si": 10, "O_O_bonds": 0}, "structure_from_the_learned_potentials": {"cell_angstrom": [10.5, 10.5, 29.0], "elements": "O O Si O O O O O O O Si O O O Si Si O O Si Si O O Si Si O O Si O Si Si O Si Si Si Si Si O Si Si O Si O Si O O O O O Si O O O O O O Si O O O O O O O Si O O Si O O O O O Hf O O Hf O O O O O Hf Hf Hf O Hf O O O O Hf O O O Hf O O Hf Hf O O O O O O O Hf O O O Hf Hf Hf O O O O O O O O Hf O O O Hf Hf Hf O Hf O Hf O O Hf O O O O Hf Hf Hf O O Sm O Ga Sm O Sm Sm Sm Ga O O O O O O O O O Sm O", "tags": "01011101001011010000100101111100011100000000010100001111011111011111100021121221221111222221221111221121121221112112212122112112122221121122122111111111111111111111", "positions_angstrom": [[8.918, 8.432, 8.329], [5.881, 2.024, 16.722], [9.775, 1.052, 7.095], [8.128, 10.148, 10.095], [10.046, 8.135, 10.765], [5.789, 0.425, 10.971], [4.837, 8.443, 7.927], [8.553, 4.569, 11.482], [6.283, 1.078, 8.543], [0.777, 1.049, 6.508], [6.774, 7.615, 12.208], [5.702, 6.305, 5.499], [1.114, 0.014, 10.696], [4.889, 6.662, 9.918], [7.134, 6.383, 6.371], [2.487, 9.796, 11.178], [3.78, 4.45, 5.244], [2.109, 9.531, 5.383], [1.842, 8.138, 6.224], [5.511, 2.351, 7.897], [0.336, 9.83, 15.454], [2.535, 3.349, 7.197], [4.111, 5.93, 5.894], [7.797, 3.84, 10.292], [6.579, 3.515, 7.674], [0.01, 7.171, 13.307], [0.491, 1.312, 9.947], [3.84, 5.013, 11.597], [0.65, 7.481, 11.789], [8.689, 8.616, 9.95], [4.159, 5.885, 7.518], [8.142, 3.76, 7.396], [2.794, 3.078, 8.766], [9.536, 10.28, 16.352], [2.288, 4.81, 11.161], [0.524, 2.708, 12.591], [8.94, 2.442, 6.796], [2.239, 0.499, 6.081], [9.228, 8.556, 6.738], [8.087, 7.658, 5.969], [5.133, 6.892, 8.362], [8.111, 5.044, 6.371], [3.501, 2.99, 5.933], [4.367, 2.756, 8.966], [4.866, 2.257, 6.423], [3.569, 10.429, 12.217], [2.849, 6.98, 5.576], [6.24, 4.409, 10.295], [3.508, 9.333, 8.256], [3.264, 0.193, 7.362], [6.653, 6.576, 7.913], [2.259, 8.384, 7.793], [7.544, 7.765, 10.771], [1.277, 6.083, 11.264], [1.029, 1.323, 13.224], [5.204, 10.351, 12.356], [0.204, 7.961, 6.281], [2.348, 4.388, 9.603], [7.643, 2.23, 10.467], [6.049, 6.155, 12.214], [5.674, 8.77, 12.462], [10.002, 10.266, 17.944], [8.663, 4.085, 8.907], [6.999, 0.829, 10.008], [3.382, 9.542, 9.837], [10.169, 3.539, 13.726], [5.25, 5.481, 10.978], [1.818, 1.918, 9.258], [3.092, 0.09, 15.259], [9.102, 10.183, 6.486], [2.8, 1.732, 5.15], [9.939, 0.973, 8.715], [10.355, 8.04, 23.423], [9.113, 6.399, 15.951], [8.508, 9.085, 15.947], [6.854, 2.792, 23.425], [0.051, 4.977, 18.049], [1.608, 4.086, 23.797], [3.355, 1.317, 22.036], [5.099, 5.298, 20.249], [10.353, 9.292, 21.839], [3.355, 2.791, 23.423], [3.403, 9.02, 19.72], [1.625, 6.409, 18.459], [10.023, 2.305, 18.268], [6.374, 4.005, 16.396], [8.605, 1.647, 23.85], [3.355, 6.568, 22.038], [6.856, 6.567, 22.037], [8.603, 9.336, 23.797], [8.605, 5.455, 22.325], [8.625, 7.877, 19.78], [10.356, 6.57, 22.034], [1.604, 1.645, 23.848], [8.833, 6.307, 18.272], [8.328, 2.597, 19.976], [5.083, 10.381, 20.179], [10.392, 9.002, 19.695], [3.355, 8.041, 23.424], [5.104, 1.645, 23.849], [1.496, 5.262, 20.184], [10.41, 7.603, 18.054], [10.354, 1.318, 22.037], [1.544, 10.378, 20.052], [3.535, 10.234, 18.08], [5.105, 6.895, 23.849], [5.0, 6.287, 18.354], [6.854, 9.291, 21.841], [10.354, 4.042, 21.843], [5.571, 4.286, 18.225], [6.858, 3.915, 19.761], [6.924, 9.0, 19.723], [6.856, 8.04, 23.424], [5.472, 5.833, 16.218], [7.963, 4.319, 17.648], [5.1, 4.086, 23.798], [8.601, 4.087, 23.799], [3.388, 7.606, 18.088], [6.855, 1.318, 22.038], [3.481, 2.357, 18.202], [8.607, 6.895, 23.85], [5.105, 0.205, 22.324], [8.615, 5.219, 20.078], [8.736, 10.361, 20.238], [3.354, 4.041, 21.839], [5.055, 1.176, 18.512], [10.354, 3.756, 19.726], [1.603, 0.206, 22.322], [5.21, 7.913, 19.736], [5.104, 5.456, 22.325], [5.104, 9.335, 23.798], [8.603, 0.206, 22.324], [6.854, 4.04, 21.841], [1.021, 2.033, 16.153], [3.448, 3.755, 19.673], [1.603, 9.336, 23.795], [8.759, 1.161, 16.009], [7.012, 0.128, 18.342], [3.355, 9.29, 21.84], [10.355, 2.791, 23.425], [10.463, 7.727, 15.28], [1.604, 5.456, 22.325], [1.603, 6.895, 23.85], [1.672, 7.263, 16.009], [8.762, 5.241, 13.392], [5.827, 0.618, 13.609], [8.637, 1.126, 18.875], [6.61, 0.341, 15.511], [6.964, 7.137, 17.993], [1.598, 1.291, 18.202], [3.423, 8.801, 16.154], [6.969, 7.398, 15.659], [1.597, 0.902, 14.843], [1.639, 7.879, 19.895], [5.564, 8.976, 15.917], [1.608, 2.774, 19.848], [10.374, 2.264, 11.119], [5.297, 2.542, 19.991], [7.71, 7.402, 13.527], [7.742, 4.054, 14.959], [1.767, 3.669, 12.161], [3.201, 5.141, 18.227], [9.707, 3.248, 16.153], [1.916, 8.479, 11.952]]}, "structure_after_r2SCAN": {"cell_angstrom": [10.5, 10.5, 29.0], "elements": "O O Si O O O O O O O Si O O O Si Si O O Si Si O O Si Si O O Si O Si Si O Si Si Si Si Si O Si Si O Si O Si O O O O O Si O O O O O O Si O O O O O O O Si O O Si O O O O O Hf O O Hf O O O O O Hf Hf Hf O Hf O O O O Hf O O O Hf O O Hf Hf O O O O O O O Hf O O O Hf Hf Hf O O O O O O O O Hf O O O Hf Hf Hf O Hf O Hf O O Hf O O O O Hf Hf Hf O O Sm O Ga Sm O Sm Sm Sm Ga O O O O O O O O O Sm O", "tags": "01011101001011010000100101111100011100000000010100001111011111011111100021121221221111222221221111221121121221112112212122112112122221121122122111111111111111111111", "positions_angstrom": [[8.918, 8.432, 8.329], [6.01, 2.159, 16.592], [9.775, 1.052, 7.095], [8.167, 10.187, 10.109], [9.992, 8.124, 10.798], [5.739, 0.36, 10.846], [4.837, 8.443, 7.927], [8.575, 4.598, 11.388], [6.283, 1.078, 8.543], [0.777, 1.049, 6.508], [6.725, 7.714, 12.093], [5.702, 6.305, 5.499], [1.072, 0.01, 10.667], [4.883, 6.675, 9.92], [7.134, 6.383, 6.371], [2.459, 9.828, 11.14], [3.78, 4.45, 5.244], [2.109, 9.531, 5.383], [1.842, 8.138, 6.224], [5.511, 2.351, 7.897], [0.64, 9.885, 15.483], [2.535, 3.349, 7.197], [4.111, 5.93, 5.894], [7.772, 3.839, 10.267], [6.579, 3.515, 7.674], [0.078, 7.257, 13.325], [0.486, 1.325, 9.923], [3.835, 5.072, 11.619], [0.653, 7.514, 11.787], [8.676, 8.641, 9.931], [4.159, 5.885, 7.518], [8.142, 3.76, 7.396], [2.794, 3.078, 8.766], [9.734, 10.372, 16.2], [2.293, 4.842, 11.142], [0.518, 2.744, 12.51], [8.94, 2.442, 6.796], [2.239, 0.499, 6.081], [9.228, 8.556, 6.738], [8.087, 7.658, 5.969], [5.133, 6.892, 8.362], [8.111, 5.044, 6.371], [3.501, 2.99, 5.933], [4.367, 2.756, 8.966], [4.866, 2.257, 6.423], [3.514, 10.508, 12.174], [2.849, 6.98, 5.576], [6.217, 4.417, 10.304], [3.508, 9.333, 8.256], [3.264, 0.193, 7.362], [6.653, 6.576, 7.913], [2.259, 8.384, 7.793], [7.442, 7.822, 10.634], [1.253, 6.095, 11.265], [1.012, 1.347, 13.138], [5.152, 10.394, 12.258], [0.204, 7.961, 6.281], [2.366, 4.408, 9.59], [7.601, 2.236, 10.482], [6.074, 6.211, 12.202], [5.554, 8.792, 12.398], [10.078, 10.4, 17.818], [8.663, 4.085, 8.907], [6.999, 0.828, 9.992], [3.37, 9.552, 9.829], [10.178, 3.604, 13.609], [5.251, 5.507, 10.986], [1.833, 1.914, 9.264], [3.303, 0.437, 15.206], [9.102, 10.183, 6.486], [2.8, 1.732, 5.15], [9.939, 0.973, 8.715], [10.439, 8.153, 23.236], [9.175, 6.408, 15.811], [8.745, 9.146, 15.777], [6.938, 2.905, 23.239], [0.095, 5.1, 17.854], [1.691, 4.198, 23.611], [3.438, 1.43, 21.849], [5.188, 5.419, 20.081], [10.437, 9.404, 21.653], [3.438, 2.904, 23.237], [3.477, 9.128, 19.552], [1.695, 6.536, 18.214], [10.103, 2.442, 18.111], [6.35, 4.142, 16.261], [8.689, 1.759, 23.663], [3.438, 6.681, 21.851], [6.94, 6.68, 21.851], [8.687, 9.448, 23.611], [8.689, 5.568, 22.138], [8.722, 7.99, 19.631], [10.439, 6.682, 21.847], [1.687, 1.757, 23.661], [8.878, 6.428, 18.147], [8.386, 2.7, 19.794], [5.186, 10.486, 20.0], [10.474, 9.123, 19.526], [3.439, 8.154, 23.238], [5.188, 1.758, 23.662], [1.493, 5.412, 19.992], [10.437, 7.752, 17.8], [10.438, 1.431, 21.85], [1.636, 10.481, 19.9], [3.649, 10.339, 17.919], [5.189, 7.008, 23.663], [5.053, 6.429, 18.21], [6.938, 9.403, 21.654], [10.438, 4.155, 21.656], [5.566, 4.389, 18.09], [6.95, 4.029, 19.575], [7.006, 9.103, 19.542], [6.94, 8.153, 23.238], [5.452, 5.982, 16.112], [7.935, 4.5, 17.522], [5.184, 4.199, 23.611], [8.685, 4.2, 23.613], [3.476, 7.747, 17.92], [6.939, 1.431, 21.851], [3.65, 2.489, 17.998], [8.691, 7.007, 23.663], [5.188, 0.318, 22.138], [8.706, 5.333, 19.913], [8.8, 10.473, 20.062], [3.438, 4.154, 21.653], [5.169, 1.264, 18.343], [10.49, 3.892, 19.564], [1.687, 0.318, 22.136], [5.283, 8.028, 19.597], [5.188, 5.568, 22.138], [5.188, 9.448, 23.611], [8.687, 0.319, 22.138], [6.938, 4.153, 21.655], [1.195, 2.33, 15.942], [3.617, 3.862, 19.473], [1.686, 9.448, 23.609], [8.99, 1.24, 15.787], [7.115, 0.226, 18.137], [3.439, 9.402, 21.654], [10.439, 2.904, 23.239], [10.545, 7.77, 15.335], [1.688, 5.568, 22.138], [1.687, 7.008, 23.663], [1.748, 7.166, 15.99], [8.801, 5.411, 13.28], [5.827, 0.74, 13.416], [8.731, 1.241, 18.703], [6.779, 0.511, 15.313], [7.033, 7.296, 17.862], [1.729, 1.399, 17.968], [3.463, 8.954, 15.926], [7.003, 7.486, 15.476], [1.786, 1.151, 14.709], [1.697, 7.997, 19.656], [5.656, 9.147, 15.787], [1.747, 2.922, 19.634], [10.357, 2.302, 11.057], [5.42, 2.634, 19.817], [7.77, 7.638, 13.322], [7.69, 4.205, 14.822], [1.798, 3.666, 12.11], [3.266, 5.278, 18.084], [9.806, 3.512, 16.031], [1.932, 8.494, 11.904]]}, "notes_on_the_results": {"known_limit": "Where our DFT code holds a lanthanide's 4f shell in the core, it uses pslibrary's PAW files with an added f projector. That projector was set by agreement with VASP, so a repeat in VASP isn't wholly independent. "}, "run_times": ["melt and quench of 2 cells with the learned potential PET-MAD, 64 runs (164 atoms): 3,313 to 5,301 s each on 4 vCPUs (AMD EPYC, Intel Xeon).", "r²SCAN relaxation in our DFT code, 128 runs (164 atoms): 157 to 1,051 s each on 16 vCPUs (AMD EPYC, Intel Xeon).", "HSE06 single point in our DFT code, 4 runs (164 atoms): 526 to 1,251 s each on 16 vCPUs (AMD EPYC, Intel Xeon)."]}